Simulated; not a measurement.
{"formula": "Ag2AuSn4", "space_group": "C2/m", "property": "orbital make-up of the electronic states", "method": {"name": "r²SCAN, with Löwdin's projections of the states", "program": "our DFT code", "known_error": "In our tests on 61 crystals, our DFT code and VASP agreed within 0.05 eV on a centre and 1 point on a share nine times in ten, but another choice of orbitals often changes a share by 10 to 60% of itself, and typically moves a centre by 0.1 eV, or by 0.3 for an early metal's d and 0.7 for a metal's p."}, "notes": ["Our DFT code projects the states on free atoms' orbitals, made orthogonal by Löwdin's method, and our own script averages over energy, so counts and shares are approximate.", "A shell's centre is the mean energy of the middle 80% of its filled states, over all its element's atoms, and its marks are the means around their 10% and 90% points. Its count includes its share of the bonds, so a formally empty shell has one too.", "Energies are from the Fermi level, and states are counted down to −12 eV, or −17 for Sn 5s and Sn 5p. A shell may have gaps between its marks, so its centre is a mean and needn't be a level. Weight in a distant band can pull a mark far out, and the centre too.", "Densities of states are of both spins, and are converged to about 5%, except beside narrow peaks and in dips. Those at the Fermi level are averaged over about 0.1 eV, so beside a steep edge they take in its tail.", "The rest of the states lies in shells that aren't named, such as most elements' outer s, or in no orbital, as between the atoms. Most metals' empty p shells aren't projected on, so their neighbours' counts and shares take in part of that weight.", "These states are calculated without spin–orbit coupling, which would split Au 5d and Sn 5p.", "The remaining notes are on the crystal's structure and ground state.", "r²SCAN puts grey tin, the reference for Sn, about 0.1 eV per atom too far below white tin, the metal (against the real difference in Mehl et al., arXiv:2010.07168). So a metal's formation energy can be about 0.1 eV too high for each Sn atom, as our fit to measured intermetallics also finds, with a wide scatter. That changes its energy above the hull only where elemental Sn is a competing phase."], "values": {"filled_shells": {"Ag 4d": {"electrons_per_atom": 9.8, "centre_eV": -5.39, "lower_mark_eV": -6.4, "upper_mark_eV": -4.2}, "Au 5d": {"electrons_per_atom": 9.6, "centre_eV": -5.32, "lower_mark_eV": -6.5, "upper_mark_eV": -4.0}, "Sn 5s": {"electrons_per_atom": 1.7, "centre_eV": -7.08, "lower_mark_eV": -9.7, "upper_mark_eV": -2.0}, "Sn 5p": {"electrons_per_atom": 2.6, "centre_eV": -3.23, "lower_mark_eV": -7.3, "upper_mark_eV": -0.6}}, "states_at_the_fermi_level_per_eV_per_atom": 0.36, "mean_states_per_eV_per_atom_in_ranges_from_the_fermi_level": {"−1.5 to 0 eV": 0.38, "−0.3 to 0 eV": 0.37, "0 to 0.3 eV": 0.36, "0 to 1.5 eV": 0.38}, "shares_at_the_fermi_level_percent": {"Sn 5p": 64, "Sn 5s": 16, "Ag 4d": 5, "Au 5d": 4, "the rest": 10}, "states_at_the_fermi_level_per_eV_per_atom_of_its_element": {"Ag 4d": 0.059, "Au 5d": 0.11, "Sn 5s": 0.1, "Sn 5p": 0.4}}, "structure": {"cell": {"a": 13.224, "b": 4.442, "c": 5.832, "beta": 106.69}, "sites": [["Ag", "4i", 0.2178, 0, 0.343], ["Au", "2a", 0, 0, 0], ["Sn", "4i", 0.1769, 0, 0.8273], ["Sn", "4i", 0.4422, 0, 0.6854]], "relaxed_in": "r²SCAN", "starting_structure": "a calculated one from the Alexandria database"}, "ground_state": {"method": "r²SCAN", "program": "our DFT code", "energy_above_hull_meV_per_atom": 71, "magnetic_order": "none"}, "notes_on_the_results": {"notes": ["Within 1.5 eV of the Fermi level the density of states, per eV and atom and averaged over about 0.1 eV, is highest (0.46) at the lower end of that range. Within 1.5 eV of the Fermi level it is lowest (0.34) at +0.35 eV."]}, "run_times": {"this_property": ["Our DFT code, r²SCAN single point with density of states (7 atoms, 567 k-points, 3,072-point k-mesh for the density of states): 43 s on 16 vCPUs (AMD EPYC)."]}}